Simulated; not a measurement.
{"formula": "TeO3", "space_group": "R-3c", "property": "Raman spectrum", "method": {"name": "harmonic modes at Γ, from force constants, Born charges and Raman tensors by perturbation theory in r²SCAN, with Placzek's formula for a powder's areas at 532 nm and 300 K, off resonance", "program": "The DFT code, with our own scripts for the modes, their symmetries and their areas", "known_error": "In our tests on 40 insulators, half of 110 measured Raman lines were met within 1.4%, and nine in ten within 7%; the line of largest area was the one that is measured strongest in 8 of 10 crystals (whose spectra we took from memory), and no efficiency was set against a measured one."}, "notes": ["Strongest means of largest area. Widths aren't calculated, and a narrow line may stand taller.", "The values leave out spin–orbit coupling.", "The remaining notes are on the crystal's structure and ground state.", "The gap in r²SCAN is typically 20 to 30% too narrow, by our tests."], "caution": "Some of these results are doubtful; see the notes after them.", "structure": {"cell": {"a": 4.945, "c": 13.079}, "sites": [["Te", "6b", 0, 0, 0], ["O", "18e", 0.3644, 0, 0.25]], "relaxed_in": "r²SCAN", "starting_structure": "a measured one from the Crystallography Open Database"}, "values": {"lines_allowed_by_symmetry": 4, "strongest_line_cm-1": 334, "strongest_line_percent_of_area": 96, "strongest_line_efficiency_1e-9_per_cm_per_sr": 1200, "total_efficiency_1e-9_per_cm_per_sr": 1300, "lines": [{"frequency_cm-1": 254, "symmetry": "Eg", "area_percent_of_strongest": 2, "kinetic_energy_and_motion": "O 100%"}, {"frequency_cm-1": 334, "symmetry": "A1g", "area_percent_of_strongest": 100, "kinetic_energy_and_motion": "O 100%"}], "other_lines_cm-1": [477, 642], "optical_modes_by_where_symmetry_allows_them": {"Raman": "A1g + 3Eg", "infrared": "2A2u + 4Eu", "neither Raman nor infrared": "2A1u + 2A2g"}, "mean_electronic_permittivity": 4.54}, "ground_state": {"method": "r²SCAN", "program": "dft", "energy_above_hull_meV_per_atom": 0, "magnetic_order": "none"}, "notes_on_the_results": {"notes": ["Of the 4 lines, 2 are described in full. What is described has about 98% of the area, and takes in every line that has 3% of the strongest one's area or more.", "With a least direct gap of only 1.98 eV in r²SCAN, the Raman strengths are rough, and in our test a gap of 1.2 eV gave ZnO the wrong strongest line. They grow fast as a gap narrows, so any error in the gap shows in them, and a laser of 2.33 eV that is near the real gap, or above it, gives other strengths, by resonance.", "A separate calculation of its harmonic spectrum, by frozen waves, found no imaginary mode at its own wavevectors."]}, "run_times": {"this_property": ["r²SCAN DFPT Γ-point phonons, permittivity and Born charges with their ground state (8 atoms, 196 k-points, 256-point k-mesh for the field's response in a reduced basis): 3.5 min on 16 vCPUs (Intel Xeon).", "r²SCAN DFPT Raman tensors and χ⁽²⁾ with their ground state (8 atoms, 5×5×5 k-mesh, 8×8×8 k-mesh for the field's response in a reduced basis): 3.0 min on 16 vCPUs (AMD EPYC).", "Together these used 1.7 vCPU-hours."]}}